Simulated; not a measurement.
{"series": "The hops that limit the travel of guests between the sites in zinc-blende GaSb, at the charge -1", "what_changes": "the guest", "about": "These values are gathered from the members' own records, and the series may have further members that aren't given here. A pair of members is compared in the methods that have both. The methods disagree on it if two put it in opposite orders, each by more than any stated margin, and it's otherwise too close to tell if one is within that margin. Signs are counted likewise. A percentage is null where the mean size is within the margin. Agreement between methods doesn't show that they're right.", "quantities": [{"quantity": "the migration volume, in Å³", "methods_and_checks": ["Plane-wave PAW DFT, from supercells' stresses, with each method on its own lattice. This kind missed its check against measurements. The main methods missed five measured migration volumes, all small, by 93% of their mean size on average. Only one was in a host with a gap, germanium, where r²SCAN has the right sign but over twice the size. No saddle's anisotropy was checked. A migration volume can depend on the supercell's size, mostly in oxides and Ge. In r²SCAN a larger supercell changed 13 of 77 migration volumes by over 10% and 0.5 Å³, with a median of 19% among those. Ten of them were among the 32 in oxides, and two among the five in Ge."], "members": [{"member": "an interstitial Cl", "r²SCAN": -0.1, "HSE06": 0.3, "PBEsol": -0.3}, {"member": "an interstitial F", "r²SCAN": 0.9, "HSE06": 1.0, "PBEsol": 2.0}, {"member": "an interstitial H", "r²SCAN": -0.8, "HSE06": -1.1, "PBEsol": 1.1}], "agreement": {"margin": 0.7, "all methods": {"on_each_member's_sign": {"agree": 1, "disagree": 1, "too_close_to_tell": 1}, "on_each_pair's_order": {"agree": 1, "disagree": 1, "too_close_to_tell": 1}}, "HSE06 against r²SCAN": {"on_each_member's_sign": {"agree": 2, "disagree": 0, "too_close_to_tell": 1}, "on_each_pair's_order": {"agree": 1, "disagree": 0, "too_close_to_tell": 2}, "mean_difference": 0.0667, "mean_absolute_difference_as_percent_of_the_mean_size": null, "mean_absolute_difference_in_changes_between_members_as_percent_of_their_mean_size": 41.2}, "PBEsol against r²SCAN": {"on_each_member's_sign": {"agree": 1, "disagree": 1, "too_close_to_tell": 1}, "on_each_pair's_order": {"agree": 2, "disagree": 0, "too_close_to_tell": 1}, "mean_difference": 0.933, "mean_absolute_difference_as_percent_of_the_mean_size": null, "mean_absolute_difference_in_changes_between_members_as_percent_of_their_mean_size": 123.5}}}]}